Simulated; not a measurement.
{"formula": "K2Cd2TeSe2", "space_group": "C2/m", "property": "refractive index and optical absorption", "method": {"name": "r²SCAN+rVV10 by independent particles, moved to HSE06's gap, without excitons, local fields, phonons or spin–orbit coupling", "program": "dft", "known_error": "In our tests on 54 crystals with direct gaps over 1.2 eV, it missed the refractive index measured below the gap by 3% on average, while Abbe numbers were about a quarter too high, and absorption near the edge was often only half the measured."}, "notes": ["If p, d or f levels of Te form a band edge, spin–orbit coupling mixes them, which can brighten a weak or forbidden transition, though not one that parity forbids, and can shrink the spread between polarisations.", "The onsets share the error of HSE06's gap. In our tests on 150 semiconductors to which it gave 1 to 4 eV, HSE06 missed the measured gap by 0.3 eV on average, and was up to about 1 eV too narrow in ionic ones.", "The remaining notes are on the crystal's structure and ground state.", "Without spin–orbit coupling, a narrow gap in r²SCAN+rVV10 of a compound of Sb, Te, Hg or Tl can be too wide as well as too narrow."], "caution": "Some of these results are doubtful; see the notes after them.", "values": {"refractive_index_at_long_wavelengths": 2.3, "electronic_permittivity": 5.27, "refractive_index_at_589_nm": 2.51, "refractive_index_at_589_nm_by_polarisation": {"along b": 2.29, "at 24° from c": 2.36, "at 57° from a": 2.85}, "birefringence_at_long_wavelengths": 0.295, "birefringence_at_589_nm": 0.559, "abbe_number": null, "onset_of_direct_absorption_at_1_per_μm_eV": 2.2, "onset_above_band_gap_eV": 1.11, "onset_of_direct_absorption_at_10_per_μm_eV": 2.99, "direct_absorption_at_589_nm_per_μm": 0.91, "efficiency_of_an_ideal_solar_cell_0.5_μm_thick_by_direct_absorption_percent": 18.3}, "structure": {"cell": {"a": 14.344, "b": 4.305, "c": 8.832, "beta": 122.51}, "sites": [["K", "4i", 0.4523, 0, 0.2528], ["Cd", "4i", 0.2029, 0, 0.3204], ["Te", "2a", 0, 0, 0], ["Se", "4i", 0.1662, 0, 0.5973]], "relaxed_in": "r²SCAN+rVV10", "starting_structure": "a calculated one from the Alexandria database"}, "ground_state": {"method": "r²SCAN+rVV10", "program": "dft", "energy_above_hull_meV_per_atom": 73, "magnetic_order": "none"}, "notes_on_the_results": {"notes": ["Every transition is moved up by 0.44 eV, which makes the least direct gap 1.14 eV, as in HSE06. The band gap in HSE06 is 1.09 eV, and without phonons nothing is absorbed between the two.", "The transition across r²SCAN+rVV10's least direct gap, at Γ, is weak: its Kane energy 2|p|²/m is 0.38 eV, as a mean over polarisations. The first transition at that point whose mean Kane energy is 1 eV or more lies 1.04 eV higher.", "Direct absorption that is under 1 per μm, but can still matter in a thick piece, begins at the least direct gap of 1.14 eV.", "Some polarisation reaches 1 per μm at 1.19 eV, and each has done so by 2.28 eV. But they don't all reach it at once until 2.61 eV.", "Up to 8 eV, the mean ε₂, smoothed by 0.1 eV, has a peak of 6.9 at 6.1 eV.", "Light of 589 nm lies above the direct gap, so the index there is the real part of a complex one, which we haven't tested and which can change fast with the wavelength. The mean index rises by 0.2035 from 656 to 486 nm, for an Abbe number of 7.4, which doesn't count, since the crystal absorbs at or near those wavelengths.", "Sunlight (AM1.5G) offers 44.4 mA/cm² above the band gap of 1.09 eV, of which a film 500 nm thick on a mirror, with no reflection at its front, absorbs 25.4 by direct transitions. With only the radiative loss of a perfect absorber with that gap, a film's efficiency would be 18.3%."]}, "run_times": {"this_property": ["HSE06 single point with band energies (7 atoms, 81 k-points, bands at 4 k-points): 30 s on 16 vCPUs (Intel Xeon).", "r²SCAN+rVV10 single point with independent-particle optics (7 atoms, 144 k-points, 94 bands, k·p interpolation between the k-points): 55 s on 4 vCPUs (Intel Xeon).", "r²SCAN+rVV10 single point with independent-particle optics (7 atoms, 144 k-points, 1 k-point for the optics, 13 empty bands): 34 s on 4 vCPUs (Intel Xeon).", "Together these used 14 vCPU-minutes."]}}